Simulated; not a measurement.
{"formula": "TlHgUBr6", "space_group": "P-31c", "property": "refractive index and optical absorption", "method": {"name": "r²SCAN+U by independent particles, moved to HSE06's gap, without excitons, local fields, phonons or spin–orbit coupling", "program": "dft", "known_error": "We have no test on magnets, and in our tests on 54 other crystals with direct gaps over 1.2 eV, it missed the refractive index measured below the gap by 3% on average."}, "notes": ["Spin–orbit coupling, which is left out, splits a partly filled f shell, and may change the gap and this spectrum markedly.", "The onsets share the error of HSE06's gap. We have no test on such magnets, and in our tests on four magnetic dioxides of actinides HSE06 missed the measured gap by 0.3 eV on average.", "The remaining notes are on the crystal's structure and ground state.", "The ground state's moments on uranium are the spins alone, without the orbital moments that spin–orbit coupling brings. The real moments on uranium, and their order, may be quite different, or they may vanish.", "In our tests on UO₂, CeO₂ and CeF₃, the gap in r²SCAN+U was about 1 to 3 eV too narrow (against the measured gaps in Chen and Kaltsoyannis, J. Phys. Chem. C 126, 11426, 2022; Lukens et al., Chemical Science, 2023; and Itoh et al., Journal of Luminescence, 2009).", "With spin–orbit coupling a gap in r²SCAN+U is usually too narrow, so it needn't be nearer the real one than the gap without.", "r²SCAN+U can choose the wrong magnetic order, or give one to a crystal that really has none."], "caution": "Some of these results are doubtful; see the notes after them.", "values": {"refractive_index_at_long_wavelengths": 2.16, "electronic_permittivity": 4.68, "refractive_index_at_589_nm": 1.69, "refractive_index_at_589_nm_by_polarisation": {"across c": 1.72, "along c": 1.62}, "birefringence_at_long_wavelengths": 0.053, "birefringence_at_589_nm": 0.145, "abbe_number": null, "onset_of_direct_absorption_at_1_per_μm_eV": 1.33, "onset_above_band_gap_eV": 0.02, "onset_of_direct_absorption_at_10_per_μm_eV": 1.42, "direct_absorption_at_589_nm_per_μm": 9.1, "efficiency_of_an_ideal_solar_cell_0.5_μm_thick_by_direct_absorption_percent": 25.2}, "structure": {"cell": {"a": 8.147, "c": 13.284}, "sites": [["Tl", "2c", "1/3", "2/3", 0.25], ["Hg", "2b", 0, 0, 0], ["U", "2d", "2/3", "1/3", 0.25], ["Br", "12i", 0.0578, 0.3992, 0.6325]], "relaxed_in": "r²SCAN+U (U = 1 eV on uranium)", "starting_structure": "a calculated one from the Alexandria database"}, "ground_state": {"method": "r²SCAN+U", "program": "dft", "energy_above_hull_meV_per_atom": 130, "magnetic_order": "antiferromagnetic"}, "notes_on_the_results": {"notes": ["Every transition is moved up by 0.53 eV, which makes the least direct gap 1.31 eV, as in HSE06. That is also its band gap.", "The transition across r²SCAN+U's least direct gap is forbidden or nearly so: its Kane energy 2|p|²/m is under 0.01 eV. The first transition at that point whose mean Kane energy is 1 eV or more lies 3.06 eV higher.", "The polarisations' onsets lie close together: their spread, from where one reaches 1 per μm to where all do, is 0.03 eV.", "Up to 8 eV, the mean ε₂, smoothed by 0.1 eV, has 7 peaks, of which the lowest in energy and the most prominent are 6.3 at 1.5 eV, 1.7 at 2.9 eV, 3.2 at 4.9 eV and 5.5 at 6.8 eV.", "Light of 589 nm lies above the direct gap, so the index there is the real part of a complex one, which we haven't tested and which can change fast with the wavelength. The mean index rises by 0.2597 from 656 to 486 nm, for an Abbe number of 2.6, which doesn't count, since the crystal absorbs at or near those wavelengths.", "Sunlight (AM1.5G) offers 35.7 mA/cm² above the band gap of 1.31 eV, of which a film 500 nm thick on a mirror, with no reflection at its front, absorbs 27.2. With only the radiative loss of a perfect absorber with that gap, a film's efficiency would be 25.2%.", "In a magnet one shift for all transitions is crude, and those within an ion's own shell, which colour many such crystals, are missing. With Tl and uranium, spin–orbit coupling could lower the edge by anything from almost nothing to about 1.2 eV, and no value from this spectrum is corrected for that. If p, d or f levels of Tl, Hg and uranium form a band edge, spin–orbit coupling mixes them, which can brighten a weak or forbidden transition, though not one that parity forbids. r²SCAN+U misplaces the f levels of uranium, so the transitions from or to them are unreliable.", "The order of its spins splits polarisations that the given structure makes alike, so the spread of the onsets is unsure, and the birefringence may owe something to that order.", "The remaining notes are on the crystal's structure and ground state.", "The ground state's band edges weren't searched for again with spin–orbit coupling, so its gap with that may be too wide."]}, "run_times": {"this_property": ["HSE06 single point with band energies, 2 runs (36 atoms, 4 k-points, bands at 6 k-points, spin-polarised): 1.8 to 2.0 h each on 32 vCPUs (Intel Xeon).", "PBEsol+U single point, 2 runs (36 atoms, 2 k-points, spin-polarised): 50 s to 13 min each on 4 vCPUs (Intel Xeon).", "PBEsol+U search for the lowest filling of the orbitals (36 atoms, 2 k-points, spin-polarised, light settings): 17 min on 4 vCPUs (Intel Xeon).", "r²SCAN+U single point with independent-particle optics (36 atoms, 54 k-points, 299 empty bands, k·p interpolation between the k-points, spin-polarised): 3.1 h on 32 vCPUs (Intel Xeon).", "r²SCAN+U single point with independent-particle optics (36 atoms, 54 k-points, 1 k-point for the optics, 112 empty bands, spin-polarised): 6.9 min on 16 vCPUs (Intel Xeon).", "Together these used 224 vCPU-hours."]}}